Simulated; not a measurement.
{"formula": "K3SrNi2F9", "space_group": "P-3m1", "property": "electric field gradients and quadrupole couplings", "method": {"name": "r²SCAN+U (U = 2.4 eV on Ni)", "program": "our DFT code", "known_error": "In our tests on 74 crystals, none a known magnet or with a U, 83 quadrupole couplings lay typically 10% from the measured ones, but small ones can be far off, and in four salts with nearly degenerate d orbitals Fe's Mössbauer splittings were mostly 1.6 to 3 times too large."}, "notes": ["The gradients are for atoms at rest. Vzz is the tensor's principal value of largest size. A coupling is the size of eQVzz/h, for the isotope's tabulated quadrupole moment Q (Stone, IAEA, INDC(NDS)-0833, 2021). A site's number counts its element's sites in the structure's order.", "The gradient at Ni is less sure than the known error says. In our repeats of gradients over 0.3 × 10²¹ V/m² that passed our other checks, our DFT code's and VASP's sizes differed by over a quarter at 17 of 48 sites of Ni and 12 of 44 of Ir, against 4% of all others.", "The gradients are those of the magnetic state, whose order, uneven filling of the orbitals or slight distortion can give a site a gradient or an asymmetry that the structure's symmetry forbids. Where it makes a site's atoms differ, the largest is given. An NQR line leaves out the hyperfine field of that order, which would split it.", "The remaining notes are on the crystal's structure and ground state.", "In our tests on five chlorides and bromides, the gap in r²SCAN with a U was up to 1.5 eV too narrow. We have tested no fluoride, whose gap may be several eV too narrow.", "r²SCAN+U can choose the wrong magnetic order, or give one to a crystal that really has none."], "structure": {"cell": {"a": 5.852, "c": 7.716}, "sites": [["K", "1a", 0, 0, 0], ["K", "2d", "1/3", "2/3", 0.2771], ["Sr", "1b", 0, 0, 0.5], ["Ni", "2d", "1/3", "2/3", 0.8483], ["F", "3e", 0.5, 0, 0], ["F", "6i", 0.1743, 0.8257, 0.7009]], "relaxed_in": "r²SCAN+U (U = 2.4 eV on Ni)", "starting_structure": "a calculated one from the Alexandria database"}, "values": {"sites": {"K1": {"Vzz_1e21_V_per_m2": 0.031, "asymmetry": 0.0, "Vzz_axis": "along c", "isotope": "39K", "quadrupole_coupling_size_MHz": 0.045, "highest_NQR_line_MHz": 0.022}, "K2": {"Vzz_1e21_V_per_m2": 0.84, "asymmetry": 0.0, "Vzz_axis": "along c", "isotope": "39K", "quadrupole_coupling_size_MHz": 1.23, "highest_NQR_line_MHz": 0.613}, "Sr": {"Vzz_1e21_V_per_m2": -8.94, "asymmetry": 0.0, "isotope": "87Sr", "quadrupole_coupling_size_MHz": 66.0, "highest_NQR_line_MHz": 11.0}, "Ni": {"Vzz_1e21_V_per_m2": 0.109, "asymmetry": 0.0, "isotope": "61Ni", "quadrupole_coupling_size_MHz": 0.428, "highest_NQR_line_MHz": 0.214}, "F1": {"Vzz_1e21_V_per_m2": 9.85, "asymmetry": 0.02}, "F2": {"Vzz_1e21_V_per_m2": 5.24, "asymmetry": 0.14}}}, "ground_state": {"method": "r²SCAN+U", "program": "our DFT code", "energy_above_hull_meV_per_atom": 58, "magnetic_order": "antiferromagnetic"}, "run_times": {"this_property": ["Our DFT code, r²SCAN+U single point with electric field gradients (15 atoms, 240 k-points, spin-polarised): 50 s on 16 vCPUs (Intel Xeon)."]}}